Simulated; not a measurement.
{"formula": "Fe7Sb10O18Br8", "space_group": "P-1", "property": "a calculation that gave no result", "of": {"calculation": "magnetocrystalline anisotropy", "settings": {"functional": "r2SCAN", "self-consistent": false}}, "method": {"name": "magnetocrystalline anisotropy, for the crystal as relaxed in r²SCAN+U+rVV10 (U = 2.5 eV on Fe)", "program": "dft"}, "notes": ["The remaining notes are on the crystal's structure and ground state.", "In our tests on oxides, the gap in r²SCAN with a U missed measured ones by 0.5 eV on average, and was about as often too wide as too narrow.", "r²SCAN+U+rVV10 can choose the wrong magnetic order, or give one to a crystal that really has none."], "caution": "The crystal's structure or ground state is in some doubt; see the notes after the results.", "structure": {"cell": {"a": 9.975, "b": 9.978, "c": 10.125, "alpha": 72.12, "beta": 64.1, "gamma": 64.5}, "sites": [["Fe", "1a", 0, 0, 0], ["Fe", "2i", 0.0194, 0.6391, 0.8676], ["Fe", "2i", 0.3403, 0.4691, 0.591], ["Fe", "2i", 0.3539, 0.7331, 0.7002], ["Sb", "2i", 0.0197, 0.328, 0.7671], ["Sb", "2i", 0.3119, 0.792, 0.3458], ["Sb", "2i", 0.3232, 0.4282, 0.9693], ["Sb", "2i", 0.33, 0.1354, 0.8687], ["Sb", "2i", 0.3327, 0.0875, 0.4798], ["O", "2i", 0.0645, 0.5476, 0.0761], ["O", "2i", 0.0985, 0.1491, 0.9064], ["O", "2i", 0.2156, 0.2763, 0.0207], ["O", "2i", 0.2555, 0.3004, 0.7071], ["O", "2i", 0.2608, 0.5607, 0.7954], ["O", "2i", 0.3746, 0.9567, 0.3477], ["O", "2i", 0.4051, 0.6555, 0.4963], ["O", "2i", 0.4382, 0.9123, 0.6116], ["O", "2i", 0.478, 0.2658, 0.816], ["Br", "2i", 0.02, 0.6461, 0.6069], ["Br", "2i", 0.0669, 0.9368, 0.7163], ["Br", "2i", 0.2808, 0.7774, 0.9884], ["Br", "2i", 0.3581, 0.4454, 0.3172]], "relaxed_in": "r²SCAN+U+rVV10 (U = 2.5 eV on Fe)", "starting_structure": "a measured one from the Crystallography Open Database"}, "ground_state": {"method": "r²SCAN+U+rVV10", "program": "dft", "energy_above_hull_meV_per_atom": 0, "magnetic_order": "ferrimagnetic", "kind_of_order_is_decided_in_this_method": false}, "notes_on_the_results": {"notes": ["The anisotropy is not settled, since the spins' response to spin–orbit coupling comes out unstable. An unstable response may be the method's fault, or the calculated collinear order may be no minimum.", "The remaining notes are on the crystal's structure and ground state.", "The magnetic order is undecided, since the lowest states are too close to rank with confidence."]}, "run_times": {"this_calculation": ["r²SCAN single point with force-theorem magnetic anisotropy, stopped by an error, 2 runs (43 atoms, 3×3×3 k-mesh, spin-polarised): 6.3 to 8.4 min each on 16 vCPUs (AMD EPYC).", "r²SCAN single point with force-theorem magnetic anisotropy, stopped by an error (43 atoms, 3×3×3 k-mesh, spin-polarised): 12 min on 32 vCPUs (AMD EPYC).", "Together these used 10 vCPU-hours."]}}